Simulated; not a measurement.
{"formula": "Rb4Pa3USe8", "space_group": "R-3m", "property": "electric field gradients and quadrupole couplings", "method": {"name": "r²SCAN+rVV10", "program": "dft", "known_error": "In our tests on 74 crystals, none a known magnet or with a U, 83 quadrupole couplings lay typically 10% from the measured ones, but small ones can be far off, and in four salts with nearly degenerate d orbitals Fe's Mössbauer splittings were mostly 1.6 to 3 times too large."}, "notes": ["The gradients are for atoms at rest. Vzz is the tensor's principal value of largest size. A coupling is the size of eQVzz/h, for the isotope's tabulated quadrupole moment Q (Stone, IAEA, INDC(NDS)-0833, 2021). A site's number counts its element's sites in the structure's order.", "Spin–orbit coupling is left out, which can move the gradients at and beside Pa and U. In our tests it moved some heavy elements' by next to nothing, and Bi's in Bi₂Se₃ by over half.", "The gradients are those of the magnetic state, whose order, uneven filling of the orbitals or slight distortion can give a site a gradient or an asymmetry that the structure's symmetry forbids. Where it makes a site's atoms differ, the largest is given. An NQR line leaves out the hyperfine field of that order, which would split it.", "The remaining notes are on the crystal's structure and ground state.", "Few compounds of Pa have been made, so a missing competing phase is likelier than usual.", "A partly filled 5f shell has several states in r²SCAN, and a calculation can end in one that is up to 0.1 eV per atom above the lowest, with another gap and another ranking of the magnetic orders.", "The ground state's moments on protactinium and uranium are the spins alone, without the orbital moments that spin–orbit coupling brings. The real moments on protactinium and uranium, and their order, may be quite different, or they may vanish.", "r²SCAN puts the filled 5f levels of protactinium and uranium too high and the empty ones too low, which can close a gap.", "r²SCAN+rVV10 can give a metal moments that are too large, or that the real one lacks, and can choose the wrong order."], "caution": "Some of these results are doubtful; see the notes after them.", "values": {"sites": {"Rb1": {"Vzz_1e21_V_per_m2": -5.55, "asymmetry": 0.0, "Vzz_axis": "along c", "isotope": "87Rb", "quadrupole_coupling_size_MHz": 17.9, "highest_NQR_line_MHz": 8.96}, "Rb2": {"Vzz_1e21_V_per_m2": -5.28, "asymmetry": 0.07, "Vzz_axis": "along c", "isotope": "87Rb", "quadrupole_coupling_size_MHz": 17.1, "highest_NQR_line_MHz": 8.53}, "Pa": {"Vzz_1e21_V_per_m2": null}, "U": {"Vzz_1e21_V_per_m2": null}, "Se1": {"Vzz_1e21_V_per_m2": -0.61, "asymmetry": 0.0}, "Se2": {"Vzz_1e21_V_per_m2": -1.21, "asymmetry": 0.47}}}, "structure": {"cell": {"a": 8.383, "c": 24.25}, "sites": [["Rb", "3a", 0, 0, 0], ["Rb", "9e", 0.5, 0, 0], ["Pa", "9d", 0.5, 0, 0.5], ["U", "3b", 0, 0, 0.5], ["Se", "6c", 0, 0, 0.2356], ["Se", "18h", 0.1657, 0.8343, 0.0981]], "relaxed_in": "r²SCAN+rVV10", "starting_structure": "a calculated one from the Alexandria database"}, "ground_state": {"method": "r²SCAN+rVV10", "program": "dft", "energy_above_hull_meV_per_atom": 19, "magnetic_order": "antiferromagnetic"}, "notes_on_the_results": {"notes": ["In 10²¹ V/m², Vzz comes out as −10.6 (asymmetry 0.04) at Pa and +4.69 (asymmetry 0.00) at U. That isn't given as a value, since the f shell may be partly filled, and this calculation can't be relied on for which of its orbitals are filled.", "At Se1 and Se2, a coarser mesh of k-points may change the gradient by up to a quarter, or by 0.04 × 10²¹ V/m² where it is small.", "The remaining notes are on the crystal's structure and ground state.", "Spin–orbit coupling takes the ground state's density of states at the Fermi level from 0.35 to 0.52 per eV per atom. So large a change may come from a sharp peak, and is then unreliable."]}, "run_times": {"this_property": ["r²SCAN+rVV10 single point with electric field gradients, 2 runs (32 atoms, spin-polarised): 2.1 min (50 k-points) and 4.1 min (108 k-points) on 16 vCPUs."]}}